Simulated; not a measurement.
{"formula": "LaFeRuSi2", "space_group": "I-4m2", "property": "magnetic moments under pressure", "method": {"name": "r²SCAN, from cells of slightly less and more volume with the shape and atoms relaxed, at 0 K", "program": "dft", "known_error": "In our tests of r²SCAN on three strongly magnetic metals, the net moment's fall with pressure was within 12% of the measured one in two of them, but three times too small in YFe₂, and in 29 crystals whose d ln m/d ln V was 1 or more, another meta-GGA found no magnetic order in half, and typically differed by a factor of two in the rest."}, "notes": ["The remaining notes are on the crystal's structure and ground state.", "r²SCAN puts the magnetic metals Cr, Fe and Co too low in energy beside many of their compounds, so one that has been made can seem unstable, most of all where that element is among its competing phases.", "r²SCAN can give a metal moments that are too large, or that the real one lacks, and can choose the wrong order."], "caution": "The crystal's structure or ground state is in some doubt; see the notes after the results.", "values": {"log_moment_slope_with_log_volume": 0.88, "hydrostatic_bulk_modulus_GPa": 116}, "structure": {"cell": {"a": 4.09, "c": 10.392}, "sites": [["La", "2a", 0, 0, 0], ["Fe", "2c", 0, 0.5, 0.25], ["Ru", "2d", 0, 0.5, 0.75], ["Si", "4e", 0, 0, 0.3681]], "relaxed_in": "r²SCAN", "starting_structure": "a calculated one from the Alexandria database"}, "ground_state": {"method": "r²SCAN", "program": "dft", "energy_above_hull_meV_per_atom": 52, "magnetic_order": "antiferromagnetic"}, "notes_on_the_results": {"notes": ["With 2% less and more volume (steps of 0.02 in ln V), and the shape and atoms relaxed, in the same magnetic order, the pressure changes by +2.45 and −2.18 GPa, which is a bulk modulus of 116 GPa. Each 1% of volume changes a by 0.25% and c by 0.50%.", "The integral of the spin density's size, which is 0.59 μB per atom, changes by −2.03% when squeezed and by +1.51% when stretched, so d ln m/d ln V is 0.88.", "The remaining notes are on the crystal's structure and ground state.", "In its magnetic order, a distortion strains the crystal by up to 0.6% and shifts atoms by up to 0.02 Å, which is averaged out in the structure that is given."]}, "run_times": {"this_property": ["r²SCAN relaxation in a fixed cell, 7 runs (10 atoms, 576 k-points, spin-polarised): from 45 s (4 steps) to 71 s (5 steps) on 16 vCPUs (AMD EPYC), summing to 6.7 min."]}}